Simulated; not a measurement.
{"formula": "BaCu2HfS4", "space_group": "I222", "property": "spin–orbit splittings at the band edges", "method": {"name": "r²SCAN with spin–orbit coupling", "program": "dft", "known_error": "In our tests on 11 semiconductors with no atom heavier than tellurium, r²SCAN's split-off energies were typically 5% under the measured ones (in Carrier and Wei, arXiv:cond-mat/0403409), while its gaps are usually too narrow, and its spin splittings have had only one test against measurement (Sakano et al., arXiv:1205.3005)."}, "notes": ["The bands, and so the gap, were made self-consistent with spin–orbit coupling, with no atom moved.", "Coordinates of k are in the reciprocal axes of the conventional cell.", "The remaining notes are on the crystal's structure and ground state.", "r²SCAN puts Cu's and Ag's filled d levels too high, so such a compound's gap is typically 0.6 to 1.1 eV too narrow, and can close."], "structure": {"cell": {"a": 6.151, "b": 7.516, "c": 8.329}, "sites": [["Ba", "2a", 0, 0, 0], ["Cu", "4j", 0, 0.5, 0.1496], ["Hf", "2c", 0, 0, 0.5], ["S", "8k", 0.2227, 0.1786, 0.326]], "relaxed_in": "r²SCAN", "starting_structure": "a calculated one from the Alexandria database"}, "values": {"r²SCAN_gap_without_the_coupling_eV": 1.63, "r²SCAN_gap_with_the_coupling_eV": 1.6, "valence_top_at": "zone-boundary point k = (0, 0, 1)", "conduction_bottom_at": "near k = (0.7, 0, 0)", "valence_spin_splitting_meV": 0, "valence_spin_splitting_coefficient_α_eV_Å": 0.09, "conduction_spin_splitting_meV": 80}, "ground_state": {"method": "r²SCAN", "program": "dft", "energy_above_hull_meV_per_atom": 83, "magnetic_order": "none"}, "notes_on_the_results": {"notes": ["Without the coupling, neither edge is a threefold level that lies clear of the other bands, so no split-off energy is given.", "Spins at the valence edge: the band's two branches lie within 1 meV of each other. Near the zone-boundary point k = (0, 0, 1) they part by 2αk, with a linear coefficient α of 0.09 eV Å along [0 1 0] and next to nothing across it. The spins keep mostly to one axis, along [0 1 0]. Their component along it makes up 93% of their squared length, with each direction of k weighted by its splitting squared. Rashba's pattern makes up 0% of the spins' squared length, with the same weights.", "Spins at the conduction edge: the band's two branches lie 80 meV apart, with their spins along [1 0 0]. The edge is a valley away from the k-points at which time reversal makes them meet, so it has no linear coefficient. Of such points the band comes nearest to the edge at Γ, 71 meV higher, near which its branches part by 2αk, with α of 0.19 eV Å across [0 1 0] and 0.08 along it."]}, "run_times": {"this_property": ["r²SCAN+SOC single point with band energies (8 atoms, 45 k-points, with a search for the band edges over many further k-points): 37 s on 16 vCPUs (AMD EPYC)."]}}